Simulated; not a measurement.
{"formula": "CaSc2O4", "space_group": "Cmcm", "property": "orbital make-up of the electronic states", "method": {"name": "r²SCAN, with Löwdin's projections of the states", "program": "our DFT code", "known_error": "In our tests on 61 crystals, our DFT code and VASP agreed within 0.05 eV on a centre and 1 point on a share nine times in ten, but another choice of orbitals often changes a share by 10 to 60% of itself, and typically moves a centre by 0.1 eV, or by 0.3 for an early metal's d and 0.7 for a metal's p."}, "notes": ["Our DFT code projects the states on free atoms' orbitals, made orthogonal by Löwdin's method, and our own script averages over energy, so counts and shares are approximate.", "A shell's centre is the mean energy of the middle 80% of its filled states, over all its element's atoms, and its marks are the means around their 10% and 90% points. Its count includes its share of the bonds, so a formally empty shell has one too.", "What a shell has below the lowest energy that is counted, as in the 2s bands of N, O and F, is left out, so its count can be short.", "Energies are from the valence-band top, and states are counted down to −12 eV. A shell may have gaps between its marks, so its centre is a mean and needn't be a level. Weight in a distant band can pull a mark far out, and the centre too.", "The shares of the highest filled and the lowest empty state are means over any states that are degenerate with them. Those within 0.3 eV can differ, since a flatter band nearby can outweigh that state.", "The rest of the states lies in shells that aren't named, such as most elements' outer s, or in no orbital, as between the atoms. Most metals' empty p shells aren't projected on, so their neighbours' counts and shares take in part of that weight.", "The empty d shell of Ca is projected on for the shares, and not for the counts.", "The d shells of Ca and Sc are wide enough to take in part of the neighbours' states, so their weight in the filled states can be too high.", "The remaining notes are on the crystal's structure and ground state.", "The gap in r²SCAN is typically 20 to 30% too narrow, by our tests."], "structure": {"cell": {"a": 3.111, "b": 10.277, "c": 10.363}, "sites": [["Ca", "4c", 0, 0.1121, 0.25], ["Sc", "8f", 0, 0.3663, 0.0724], ["O", "4a", 0, 0, 0], ["O", "4c", 0, 0.4505, 0.25], ["O", "8f", 0, 0.2657, 0.61]], "relaxed_in": "r²SCAN", "starting_structure": "a calculated one from the Alexandria database"}, "values": {"filled_shells": {"Sc 3d": {"electrons_per_atom": 1.2, "centre_eV": -2.33, "lower_mark_eV": -3.4, "upper_mark_eV": -1.1}, "O 2p": {"electrons_per_atom": 5.1, "centre_eV": -1.8, "lower_mark_eV": -3.2, "upper_mark_eV": -0.6}}, "shares_within_0.3_eV_of_the_valence_band_top_percent": {"O 2p": 95, "Sc 3d": 2, "Ca 3d": 1, "the rest": 2}, "shares_within_0.3_eV_of_the_conduction_band_bottom_percent": {"Sc 3d": 80, "Ca 3d": 11, "O 2p": 7, "the rest": 2}, "shares_of_the_highest_filled_state_percent": {"O 2p": 97, "Ca 3d": 1, "Sc 3d": 1, "the rest": 2}, "shares_of_the_lowest_empty_state_percent": {"Sc 3d": 79, "Ca 3d": 14, "O 2p": 5, "the rest": 2}}, "ground_state": {"method": "r²SCAN", "program": "our DFT code", "energy_above_hull_meV_per_atom": 16, "magnetic_order": "none"}, "notes_on_the_results": {"notes": ["The remaining notes are on the crystal's structure and ground state.", "The crystal lies 16 meV per atom above another structure of this formula, a measured one (COD 1528585) in space group Pnma."]}, "run_times": {"this_property": ["Our DFT code, r²SCAN single point with density of states, 2 runs (14 atoms, 243 k-points, 2,166-point k-mesh for the density of states): 21 to 24 s each on 16 vCPUs (AMD EPYC).", "Of these, the runs added for the analysis of the shells (methods run: r²SCAN) used 5.6 vCPU-minutes.", "Of these, the runs added for the analysis of the band edges (methods run: r²SCAN) used 6.4 vCPU-minutes.", "A calculation may also rest on runs that weren't added for it."]}}